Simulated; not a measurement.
{"material": "amorphous Si₇₅Ti₁₄Ca₁₁ oxide", "family": "silicate glasses and oxynitrides", "design": {"base": "Si", "second": "Ca", "second_percent": 11, "third": "Ti", "third_percent": 14, "fourth": null, "fourth_percent": 0, "nitrogen": 0}, "nominal_atomic_percent": {"Ca": 3.81, "O": 65.4, "Si": 25.95, "Ti": 4.84}, "method": "One cell of this glass, which learned potentials quenched from the melt and DFT then relaxed. One cell's values scatter about the glass's. Springs kept the hot anions from pairing. So fast a quench leaves more disorder than a real glass has, and the composition may really crystallise or unmix. VASP then calculated the cells in r²SCAN+rVV10 at one k-point, without spin. A cell counts as relaxed if no force is over 0.15 eV/Å. A learned potential proposes how the ions follow a strain or a field, and directions in which it slides are pinned. That can leave one cell's modulus a fifth too high. The moduli are Voigt's averages, an upper bound. Neighbours are counted within 1.32 times the cation's usual distance to its three nearest anions, and their means are over the cations. The mean bond length averages each kind of bond's median. The formation energy is from the elements' crystals and molecules, whose runs had their own cutoff and k-meshes, with no correction. The electrons' responses are plain r²SCAN's. The spectrum is of independent electrons on a finer mesh, with the empty bands raised by HSE06's shift. Tauc's line is fitted where α is 30,000 to 100,000 per cm, and no gap is given where it ends well below the cells' lowest transitions. The index is at 633 nm, from ε∞ in a finite field, with that spectrum's dispersion.", "check_against_measurements": {"summary": "Against measurements on dense films and bulk glasses of oxides and oxynitrides, this method's mean error, and its root-mean-square error in a change, were: density 1% low and 5% (45 cases); Young's modulus 18% low and 21% (29 cases); index 1% high and 3% (34 cases); dielectric constant κ 3% low and 37% (76 cases); Tauc gap 13% low and 23% (31 cases, and 1 with no value). Over amorphous materials of all sorts, they were 1% high and 2% for 50 bond lengths, and 1% high and 13% for 53 coordination numbers. No formation energy or thermal conductivity was compared.", "properties": {"density": {"bar": "met", "least_change_taken_as_resolved": "12%"}, "Young's modulus": {"bar": "missed, with an error in a change of 21% (23% among films), against a bar of 11% and 64% for predicting no change", "least_change_taken_as_resolved": "26%"}, "refractive index": {"bar": "missed, with an error in a change of 4.1% among films, against a bar of 3.5% and 19% for predicting no change", "least_change_taken_as_resolved": "7%"}, "dielectric constant κ": {"bar": "missed, with an error in a change of 37% (45% among films), against a bar of 15% and 90% for predicting no change", "least_change_taken_as_resolved": "57%"}, "Tauc gap": {"bar": "missed, with an error in a change of 23%, against a bar of 9% and 39% for predicting no change", "least_change_taken_as_resolved": "26%"}, "mean bond length": {"bar": "missed, with an error in a change of 2.7% among films, against a bar of 2% and 22% for predicting no change", "least_change_taken_as_resolved": "4%"}, "mean coordination number": {"bar": "missed, with an error in a change of 13% (15% among films), against a bar of 10% and 69% for predicting no change", "least_change_taken_as_resolved": "17%"}}}, "atoms_in_the_cell": {"Ca": 4, "O": 66, "Si": 26, "Ti": 5}, "density_g_per_cm3": 2.565, "youngs_modulus_gpa": 49.336, "mean_coordination": 4.314, "mean_bond_length_angstrom": 1.773, "formation_energy_ev_per_atom": -3.049, "bulk_modulus_gpa": 27.897, "shear_modulus_gpa": 20.467, "failures": [], "structure_from_the_learned_potential": {"cubic_cell_side_angstrom": 11.23, "positions_angstrom": {"Ca": [[9.427, 1.257, 6.51], [8.603, 1.627, 9.89], [7.808, 7.592, 6.138], [9.938, 0.662, 2.145]], "O": [[4.37, 9.738, 1.26], [5.71, 5.239, 7.835], [8.838, 0.001, 0.193], [0.693, 9.411, 9.112], [5.083, 5.916, 3.171], [7.432, 9.062, 1.025], [3.408, 5.165, 9.104], [5.538, 10.617, 5.18], [3.612, 1.131, 8.468], [9.16, 5.712, 0.385], [9.404, 10.531, 5.311], [9.17, 5.568, 6.629], [8.599, 2.622, 2.354], [8.722, 3.388, 5.176], [0.559, 2.793, 1.341], [0.894, 2.874, 9.889], [7.447, 5.094, 2.316], [2.07, 8.819, 0.154], [3.974, 1.142, 0.875], [0.51, 5.911, 6.988], [0.791, 4.277, 3.621], [1.533, 2.244, 7.365], [6.364, 5.694, 10.548], [0.298, 6.79, 2.855], [2.875, 9.956, 7.772], [2.147, 11.202, 2.318], [4.045, 7.156, 1.009], [6.115, 3.503, 3.873], [5.152, 3.423, 9.701], [4.672, 4.542, 0.938], [10.975, 7.628, 10.857], [4.419, 0.816, 3.409], [9.59, 5.631, 3.986], [10.097, 5.901, 9.103], [2.546, 8.589, 2.679], [2.55, 2.509, 2.844], [8.281, 10.569, 2.998], [7.179, 8.67, 3.98], [3.554, 1.202, 5.862], [7.507, 9.846, 9.572], [9.228, 7.966, 2.523], [7.494, 7.384, 8.261], [1.872, 7.162, 9.396], [7.044, 3.353, 0.162], [10.642, 3.698, 7.74], [4.552, 7.595, 9.068], [2.944, 10.241, 4.665], [9.75, 3.181, 11.128], [1.889, 6.414, 4.814], [0.462, 9.853, 3.743], [2.627, 5.538, 2.381], [0.383, 5.079, 11.149], [7.493, 9.72, 6.713], [10.441, 1.347, 8.532], [7.551, 1.046, 4.83], [6.217, 0.012, 0.089], [7.737, 0.745, 8.0], [10.099, 7.899, 5.011], [3.952, 3.367, 7.231], [0.387, 10.679, 6.756], [7.206, 5.62, 4.902], [5.453, 10.498, 8.056], [3.036, 6.782, 7.092], [0.011, 1.719, 3.655], [3.894, 10.528, 10.17], [1.091, 8.397, 6.544]], "Si": [[7.08, 10.515, 8.111], [7.566, 10.292, 11.159], [1.083, 8.287, 10.23], [0.126, 3.477, 11.185], [10.115, 7.118, 3.565], [2.027, 9.962, 3.363], [3.252, 6.725, 8.707], [6.399, 5.074, 3.539], [3.263, 8.557, 1.223], [4.122, 5.771, 1.849], [3.269, 1.174, 2.332], [10.431, 5.287, 7.665], [7.992, 9.033, 2.569], [8.726, 4.989, 5.174], [4.64, 11.005, 0.281], [3.993, 10.804, 8.601], [1.634, 6.845, 6.331], [4.15, 0.101, 4.841], [0.932, 2.793, 2.958], [3.125, 1.984, 7.199], [1.418, 5.748, 3.41], [5.749, 4.264, 10.966], [1.298, 9.674, 7.626], [10.421, 6.106, 10.7], [0.312, 2.478, 8.423], [4.569, 4.25, 8.418]], "Ti": [[10.872, 9.621, 5.35], [7.65, 2.527, 3.893], [6.164, 6.636, 8.982], [8.42, 4.127, 1.067], [7.34, 10.401, 4.883]]}}, "structure_relaxed_by_dft": {"cubic_cell_side_angstrom": 11.227, "positions_angstrom": {"Ca": [[9.44, 1.262, 6.478], [8.614, 1.62, 9.866], [7.797, 7.598, 6.151], [9.954, 0.654, 2.126]], "O": [[4.375, 9.736, 1.266], [5.738, 5.251, 7.86], [8.849, 11.222, 0.178], [0.686, 9.413, 9.109], [5.081, 5.927, 3.161], [7.431, 9.055, 1.004], [3.416, 5.166, 9.098], [5.543, 10.606, 5.171], [3.587, 1.137, 8.48], [9.164, 5.706, 0.414], [9.394, 10.526, 5.288], [9.163, 5.562, 6.633], [8.617, 2.609, 2.35], [8.707, 3.39, 5.154], [0.543, 2.781, 1.351], [0.897, 2.848, 9.892], [7.442, 5.067, 2.33], [2.069, 8.836, 0.159], [3.97, 1.144, 0.875], [0.506, 5.916, 7.007], [0.771, 4.271, 3.628], [1.541, 2.268, 7.351], [6.371, 5.687, 10.569], [0.292, 6.781, 2.84], [2.874, 9.955, 7.773], [2.141, 11.196, 2.318], [4.032, 7.147, 0.993], [6.1, 3.503, 3.894], [5.161, 3.42, 9.708], [4.665, 4.529, 0.944], [10.976, 7.626, 10.862], [4.415, 0.817, 3.409], [9.577, 5.634, 3.981], [10.078, 5.896, 9.117], [2.549, 8.579, 2.682], [2.535, 2.507, 2.85], [8.264, 10.577, 2.975], [7.182, 8.667, 3.966], [3.567, 1.194, 5.874], [7.489, 9.868, 9.553], [9.231, 7.975, 2.514], [7.521, 7.395, 8.274], [1.885, 7.172, 9.4], [7.047, 3.338, 0.183], [10.635, 3.699, 7.756], [4.566, 7.6, 9.064], [2.938, 10.241, 4.666], [9.747, 3.174, 11.11], [1.867, 6.412, 4.815], [0.454, 9.831, 3.737], [2.62, 5.526, 2.384], [0.386, 5.069, 11.147], [7.496, 9.731, 6.705], [10.449, 1.333, 8.507], [7.556, 1.045, 4.825], [6.226, 0.022, 0.109], [7.733, 0.771, 7.977], [10.101, 7.894, 5.01], [3.978, 3.367, 7.235], [0.389, 10.683, 6.742], [7.198, 5.632, 4.905], [5.446, 10.526, 8.028], [3.036, 6.781, 7.09], [11.222, 1.707, 3.672], [3.92, 10.519, 10.166], [1.084, 8.396, 6.55]], "Si": [[7.071, 10.538, 8.088], [7.565, 10.294, 11.146], [1.085, 8.293, 10.233], [0.128, 3.463, 11.184], [10.11, 7.119, 3.558], [2.023, 9.953, 3.362], [3.261, 6.73, 8.705], [6.384, 5.074, 3.548], [3.265, 8.555, 1.223], [4.111, 5.768, 1.845], [3.262, 1.176, 2.333], [10.422, 5.289, 7.676], [7.987, 9.031, 2.55], [8.717, 4.992, 5.173], [4.645, 11.004, 0.287], [3.99, 10.81, 8.598], [1.628, 6.843, 6.334], [4.152, 0.097, 4.843], [0.916, 2.784, 2.971], [3.133, 1.993, 7.198], [1.408, 5.739, 3.409], [5.755, 4.253, 10.982], [1.295, 9.678, 7.623], [10.419, 6.104, 10.712], [0.318, 2.474, 8.415], [4.587, 4.253, 8.425]], "Ti": [[10.864, 9.618, 5.348], [7.636, 2.521, 3.875], [6.187, 6.65, 9.008], [8.432, 4.113, 1.081], [7.345, 10.398, 4.863]]}}, "run_times": ["melt and quench on the learned potential PET-MAD-S 1.6 (with VASP's single points, to correct its pressure), 6 runs (98 to 101 atoms): 9,256 to 19,750 s each on 4 vCPUs (AMD EPYC).", "r²SCAN+rVV10 relaxation in VASP, 6 runs (98 to 101 atoms): 525 to 946 s each on 16 vCPUs (AMD EPYC, Intel Xeon).", "r²SCAN response to a field in VASP, 4 runs (99 to 101 atoms): 1,480 to 2,068 s each on 16 vCPUs (AMD EPYC, Intel Xeon).", "r²SCAN+rVV10 force constants in VASP, 4 runs (99 to 101 atoms): 455 to 1,275 s each on 16 vCPUs (AMD EPYC, Intel Xeon).", "r²SCAN+rVV10 elastic constants in VASP, 6 runs (98 to 101 atoms): 926 to 1,623 s each on 16 vCPUs (AMD EPYC, Intel Xeon).", "HSE06 levels in VASP, 4 runs (99 to 101 atoms): 166 to 237 s each on 16 vCPUs (AMD EPYC).", "r²SCAN optical spectrum in VASP, 4 runs (99 to 101 atoms): 483 to 1,072 s each on 16 vCPUs (AMD EPYC).", "r²SCAN response to a field in VASP (again, by damped steps, as the Born charges had missed their sum rule) (99 atoms): 2,850 s on 16 vCPUs (AMD EPYC)."]}